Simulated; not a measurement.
{"formula": "ZnMn3Cr8S16", "space_group": "R3m", "property": "band gap and magnetic moments under pressure", "method": {"name": "r²SCAN, from cells of slightly less and more volume with the shape and atoms relaxed, at 0 K", "program": "dft", "known_error": "In our tests of r²SCAN on nine mostly stiff crystals without moments, the gap's dE/d ln V was on average 1.0 eV from the measured one and its dE/dP 7 meV per GPa, though a soft crystal's error per GPa can be many times that, and those tests say nothing of a magnet's slopes."}, "notes": ["The remaining notes are on the crystal's structure and ground state.", "r²SCAN can choose the wrong magnetic order, or give one to a crystal that really has none."], "caution": "Some of these results are doubtful; see the notes after them.", "values": {"gap_slope_with_pressure_meV_per_GPa": null, "gap_slope_with_log_volume_eV": null, "least_direct_gap_slope_with_log_volume_eV": null, "log_moment_slope_with_log_volume": 0.39, "hydrostatic_bulk_modulus_GPa": 89.5}, "structure": {"cell": {"a": 7.123, "c": 34.903}, "sites": [["Zn", "3a", 0, 0, 0], ["Mn", "3a", 0, 0, 0.125], ["Mn", "3a", 0, 0, 0.4997], ["Mn", "3a", 0, 0, 0.6249], ["Cr", "3a", 0, 0, 0.3123], ["Cr", "3a", 0, 0, 0.8121], ["Cr", "9b", 0.167, 0.833, 0.8963], ["Cr", "9b", 0.1675, 0.8325, 0.3953], ["S", "3a", 0, 0, 0.1932], ["S", "3a", 0, 0, 0.4315], ["S", "3a", 0, 0, 0.6927], ["S", "3a", 0, 0, 0.9328], ["S", "9b", 0.1518, 0.8482, 0.2692], ["S", "9b", 0.1519, 0.8481, 0.7687], ["S", "9b", 0.1798, 0.8202, 0.0222], ["S", "9b", 0.1816, 0.8184, 0.5228]], "relaxed_in": "r²SCAN", "starting_structure": "a guess, made by putting other elements into another crystal's structure, and relaxing or resizing it with learned potentials"}, "ground_state": {"method": "r²SCAN", "program": "dft", "energy_above_hull_meV_per_atom": 1, "band_gap_eV": 1.33, "magnetic_order": "ferrimagnetic", "kind_of_order_is_decided_in_this_method": false}, "notes_on_the_results": {"notes": ["With 2% less and more volume (steps of 0.02 in ln V), and the shape and atoms relaxed, in the same magnetic order, the pressure changes by +1.86 and −1.72 GPa, which is a bulk modulus of 89.5 GPa. Each 1% of volume changes a by 0.33% and c by 0.33%.", "The r²SCAN gap changes by −51 meV when squeezed and by +3 meV when stretched. Those make no single slope, as the bottom of the conduction bands moves to another k-point when squeezed. The squeezed side alone gives a dE/d ln V of 2.55 eV and the stretched side 0.13, and neither counts as a result.", "The least direct gap is given no slope, since the cell folds the bands of a smaller one.", "The integral of the spin density's size, which is 1.44 μB per atom, changes by −0.78% when squeezed and by +0.78% when stretched, so d ln m/d ln V is 0.39. The net moment doesn't change.", "The remaining notes are on the crystal's structure and ground state.", "The magnetic order is undecided, since the lowest states are too close to rank with confidence.", "The gap depends on the order: in r²SCAN and on the same k-points, another state, with opposed spins and no net moment, has a gap that is 0.24 eV wider.", "Without a U, the gap in r²SCAN of a compound with moments on an open d shell can be several times too narrow."]}, "run_times": {"this_property": ["r²SCAN relaxation in a fixed cell, 5 runs (28 atoms, 108 k-points, spin-polarised): from 36 s (1 step) to 79 s (4 steps) on 16 vCPUs (AMD EPYC), summing to 4.8 min.", "r²SCAN single point with band energies, 3 runs (28 atoms, 108 k-points, bands at 9 k-points, spin-polarised): 32 to 40 s each on 16 vCPUs (AMD EPYC), summing to 1.8 min.", "Together these used 1.8 vCPU-hours."]}}